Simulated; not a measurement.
{"formula": "LiSrTeI", "space_group": "R-3m", "property": "one free layer's structure and bands, and the energy to peel it off the crystal", "method": {"name": "r²SCAN+rVV10, with HSE06 for the gap that is marked so", "program": "dft", "known_error": "In our tests its exfoliation energies lay within the wide scatter of measurements for three crystals and 35% under the one measurement for a fourth, the gaps of 11 monolayers were on average a fifth narrower than tunnelling spectra give on a substrate (which itself narrows them), and the ionisation energies of three dichalcogenides were within 0.15 eV of the usual values on a substrate, so that with the narrow gaps their affinities came out 0.4 to 0.6 eV too large, while wide-gap BN's ionisation energy was 1.5 eV too small. Those tests were all without HSE06."}, "notes": ["The layer's other figures leave out spin–orbit coupling.", "The shortest contact between the crystal's layers is I–I.", "The layer was relaxed with about 14 Å of vacuum between its images, keeping its symmetry, and wasn't tested for distortions or unstable vibrations. Its cell is converged to about 0.3% by its stress, with any steps made between relaxations in fixed cells.", "The space group and the ground state are the bulk crystal's, as are the sizes of the errors in the later notes, though their warnings about the method hold for the layer too.", "The remaining notes are on the crystal's structure and ground state.", "The gap in r²SCAN+rVV10 is typically 20 to 30% too narrow, by our tests.", "With spin–orbit coupling a gap in r²SCAN+rVV10 is usually too narrow, so it needn't be nearer the real one than the gap without."], "caution": "Some of these results are doubtful; see the notes after them.", "structure": {"free_layer": {"layer_group_in_its_standard_setting": "p-3m1", "cell": {"a": 4.671, "b": 4.671, "gamma": 120.0}, "columns": ["element", "x", "y", "height_Å"], "atoms": [["Li", 0.3333, 0.6667, -0.944], ["Li", 0.6667, 0.3333, 0.944], ["Sr", 0.0, 0.0, -3.818], ["Sr", 0.0, 0.0, 3.818], ["Te", 0.6667, 0.3333, -1.856], ["Te", 0.3333, 0.6667, 1.856], ["I", 0.3333, 0.6667, -5.666], ["I", 0.6667, 0.3333, 5.666]], "relaxed_in": "r²SCAN+rVV10"}, "bulk_crystal": {"cell": {"a": 4.671, "c": 44.066}, "sites": [["Li", "6c", 0, 0, 0.1881], ["Sr", "6c", 0, 0, 0.4134], ["Te", "6c", 0, 0, 0.1246], ["I", "6c", 0, 0, 0.295]], "relaxed_in": "r²SCAN+rVV10", "starting_structure": "a calculated one from the Alexandria database"}}, "values": {"exfoliation_energy_meV_per_Å2": 10.4, "exfoliation_energy_meV_per_atom": 25, "layer_band_gap_eV": 3.25, "layer_gap_is_direct": false, "layer_least_direct_gap_eV": 3.75, "layer_valence_top_at": "Γ", "layer_conduction_bottom_at": "M", "layer_band_gap_hse06_eV": 3.63, "layer_band_gap_with_spin_orbit_eV": 2.99, "layer_ionisation_energy_eV": 6.33, "layer_electron_affinity_eV": 3.08, "layer_magnetic_order": "none", "layer_thickness_between_outermost_nuclei_Å": 11.33, "layer_strain_when_freed_percent": 0.0, "layer_spacing_in_the_crystal_Å": 14.69, "shortest_contact_between_layers_Å": 4.32}, "ground_state": {"method": "r²SCAN+rVV10", "program": "dft", "energy_above_hull_meV_per_atom": 31, "magnetic_order": "none"}, "notes_on_the_results": {"notes": ["Where the edges lie is less sure than the gap, since other valleys may come close.", "In HSE06, by the DFT code, at the same positions and without spin–orbit coupling, the layer's gap is 3.63 eV, indirect by 0.54 eV. The crystal's gap in HSE06 is 3.55 eV.", "In the DFT code's r²SCAN+rVV10, the layer's gap is 2.99 eV with spin–orbit coupling and 3.25 eV without."]}, "run_times": {"this_property": ["r²SCAN+rVV10 single point, 7 runs (8 atoms): from 12 s (25 k-points, cell with vacuum) to 26 s (50 k-points) on 4 vCPUs (Intel Xeon), summing to 1.9 min.", "r²SCAN+rVV10 relaxation in a fixed cell, 2 runs (8 atoms, 25 k-points, cell with vacuum): 16 s (3 steps) and 24 s (4 steps) on 4 vCPUs (Intel Xeon).", "r²SCAN+rVV10 single point with band energies, 4 runs (8 atoms, 25 k-points, cell with vacuum): from 19 s (bands at 16 k-points) to 31 s (bands at 27 k-points) on 4 vCPUs (Intel Xeon), summing to 97 s.", "HSE06 single point with band energies, 2 runs (8 atoms, 16 k-points, bands at 1 k-point): 16 s and 28 s (cell with vacuum) on 16 vCPUs (Intel Xeon).", "r²SCAN+rVV10+SOC single point with band energies, 2 runs (8 atoms, 25 k-points, cell with vacuum): 10 s (with a search for the band edges over many further k-points) and 14 s (bands at 10 k-points) on 16 vCPUs (Intel Xeon).", "Together these used 35 vCPU-minutes."]}}